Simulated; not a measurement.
{"formula": "YIn3S6", "space_group": "P2_1/m", "property": "point defect", "of": {"defect": "interstitial In"}, "method": {"name": "HSE06 supercell at one k-point, with the atoms held where r²SCAN left them after a search in PBEsol, and corrected for its size", "program": "VASP 6.6.1, with our DFT code for the band gap and the permittivities, and pydefect 0.10.1 for the correction"}, "notes": ["Charges from +3 to +1 were calculated, in a supercell of 60 atoms whose images lie 10.8 Å apart. There, at one mean-value k-point, away from Γ, VASP relaxed seven defect structures with PBEsol, and then, with r²SCAN, the best at each charge that the defect held. A relaxation stops, often at its first step in the second functional, once it is predicted to gain under 4 meV more in the first or 8 meV in the second, and that gain is counted. One that runs out of steps may have up to 50 meV left. The size correction (after Kumagai and Oba) uses a static permittivity of 17 to 22 by axis.", "Each charge's spin was chosen at a k-point that splits degenerate levels, and in PBEsol unless another came close there, so a higher one may be the true one. Only its likeliest places were calculated, so a lower one may have been missed. Only the nearest neighbours are listed, so longer bonds may be left out.", "A shallow level's depth isn't the hybrid's own, since the model takes its mass and permittivity from the study in r²SCAN.", "The remaining notes are on the crystal's structure and ground state.", "The gap in r²SCAN is typically 20 to 30% too narrow, by our tests."], "caution": "Some of these results are doubtful; see the notes after them.", "values": {"host_band_gap_eV": 1.98, "stable_charges": [3, 2, 1, 0], "further_charges_may_be_stable": true, "transition_levels": [{"charges": "+3/+2", "above_valence_band_eV": null, "below_conduction_band_eV": null}, {"charges": "+2/+1", "above_valence_band_eV": null, "below_conduction_band_eV": null}, {"charges": "+1/0", "above_valence_band_eV": 1.98, "below_conduction_band_eV": 0.0, "kind": "shallow donor"}]}, "structure": {"cell": {"a": 10.85, "b": 3.852, "c": 11.221, "beta": 111.95}, "sites": [["Y", "2e", 0.2019, 0.25, 0.051], ["In", "2e", 0.334, 0.25, 0.4387], ["In", "2e", 0.5962, 0.25, 0.1692], ["In", "2e", 0.9824, 0.25, 0.7048], ["S", "2e", 0.1049, 0.25, 0.4515], ["S", "2e", 0.2396, 0.25, 0.7976], ["S", "2e", 0.5616, 0.25, 0.3961], ["S", "2e", 0.5895, 0.25, 0.9283], ["S", "2e", 0.7606, 0.25, 0.7449], ["S", "2e", 0.9631, 0.25, 0.101]], "relaxed_in": "r²SCAN", "starting_structure": "a calculated one from the Alexandria database"}, "ground_state": {"method": "r²SCAN", "program": "our DFT code", "energy_above_hull_meV_per_atom": 34, "magnetic_order": "none"}, "notes_on_the_results": {"notes": ["VASP then ran HSE06 on three of the defect's structures and on the perfect cell, with the atoms held. Those are the states that were stable in r²SCAN or might become so, and the hybrid hasn't tested any other charge. The valence-band top is the perfect cell's highest level, moved by r²SCAN's step from its k-point to the true top, and the gap of 2.0 eV is HSE06's by our DFT code.", "A carrier that is widely spread in r²SCAN isn't shown to be localised in the hybrid. In so small a cell its exchange with itself and the size correction then make its level too deep, so that isn't settled.", "As the Fermi level rises through the gap, the defect's charge goes from +3 to +2, then +1, then 0. (+3/+2) isn't settled, and came out 1.44 eV above the valence-band top and 0.54 eV below the conduction-band bottom. (+2/+1) isn't settled, and came out 1.52 eV above the valence-band top and 0.46 eV below the conduction-band bottom. (+1/0) is shallow: no supercell had that charge, and a hydrogen-like model with a calculated band mass of 0.23 free-electron masses binds it by under 0.01 eV. No negative state was found to be stable in the gap.", "Counting from the valence-band top, the study from r²SCAN's energies, in the same gap, has (+3/+2) at 1.45 eV; (+2/+1) at 1.48 eV; (+1/0) shallow, under 0.01 eV from the conduction-band bottom by a hydrogen-like model.", "At a charge of +3, it has 6 S at 2.54 to 2.71 Å. At a charge of +2, with one unpaired electron, it has 6 S at 2.59 to 2.76 Å. At a charge of +1, it has 6 S at 2.62 to 2.81 Å and 1 In at 3.20 Å.", "No run was made at a charge of 0, so a deeper state there isn't ruled out. No run was made at a negative charge, since the search stops where PBEsol shows no level of the defect's own for more electrons, so such a state isn't ruled out."], "on_the_method": {"known_error": "This sort of defect wasn't checked systematically, but donors' levels deeper than 0.1 eV were 0.3 eV from measured ones on average, and anion vacancies' 0.5 eV."}}, "run_times": {"this_property": ["Our DFT code, r²SCAN single point (20 atoms, 24 k-points): 14 s on 4 vCPUs (Intel Xeon 6975P-C).", "Our DFT code, HSE06 single point with band energies (20 atoms, 30 k-points, bands at 3 k-points): 3.9 min on 16 vCPUs (AMD EPYC).", "Our DFT code, r²SCAN single point with band energies (20 atoms, 48 k-points, bands at 4 k-points): 21 s on 4 vCPUs (Intel Xeon).", "Our DFT code, r²SCAN DFPT Γ-point phonons, permittivity and Born charges with their ground state (20 atoms, 40 k-points, further k-points of its own for the field's response): 5.2 min on 4 vCPUs (AMD EPYC).", "pydefect, finite-size charge corrections, 13 runs: 2 s each on 4 vCPUs (Intel Xeon), summing to 26 s.", "Its runs, timed or not, include those on the perfect crystal, and the semilocal search for the defect's structures."]}}